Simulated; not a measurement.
{"guest": "Mo", "face": "tetragonal WSi₂(112)", "about": "Mo in place of W, from the face inwards. That bears on whether it gathers at the face of a growing film of WSi2, or is buried in it. The face was cut from the crystal with a = 3.23, c = 7.86 Å, with Si outermost. Its outer atoms shift off their symmetric places, in patterns that lie within 0.02 eV a cell of one another.", "method": "Plane-wave PAW DFT in VASP 6.6.1, with its usual datasets at 450 eV. rev-vdW-DF2 made the structures, from the proposals of the learned potential PET-MAD. RPBE, BEEF-vdW and r²SCAN+rVV10 are single points on those, with all lengths scaled to each one's own lattice. The face is an ideal one, in a small cell with no other defect, and energies are electronic unless they say otherwise. The slab is W20Si48, 10.4 Å thick with its lowest 20 atoms held, in a cell of 0.83 nm² by 24 Å. Its k-mesh is 3×2 shifted for structures and 4×4 shifted for energies, which are extrapolated from a Gaussian smearing of 0.2 eV, and have a dipole correction. The slab's runs have no spin, and each state was tested for a magnet from one start in rev-vdW-DF2. Against rev-vdW-DF2's, lengths are +0.5% in RPBE, +0.0% in BEEF-vdW, -0.6% in r²SCAN+rVV10. The guest is counted from solid Mo, and the atom that it replaces from solid W, which needn't be in equilibrium with this compound.", "search": "One W atom was replaced in each of 3 of its planes. At each site, PET-MAD relaxed 32 starts up to 1.5 Å off the site, and DFT the lowest one or two that stayed within 2.4 Å of it and left the other atoms on theirs. Any structure in which whole planes of the film had slid was set aside, even if lower, since these values are for the unfaulted film. The guest may be lower between the atoms, on top of the face, or where a neighbour has filled the site, none of which is sought here, and nor is any barrier.", "known_errors": ["Our check against measurements, mostly quoted ones, had only lone atoms in pure metals, with no halogen and only two on a lattice site. It added the interstitials' zero-point energies. For the deepest H's energy against the enthalpy of solution in the bulk, in 14 cases (H), rev-vdW-DF2 was off by a mean 0.11 eV (24% of their mean size), and by 21% in the changes between them, which met our mark. The first figure is 42% in RPBE, 52% in BEEF-vdW and 23% in r²SCAN+rVV10. For the face's state against the deepest, beside the enthalpy of segregation, in 15 cases (C, S, Si and H), rev-vdW-DF2 was off by a mean 0.29 eV (23% of their mean size), and by 56% in the changes between them, which missed our mark. The first figure is 25% in RPBE, 25% in BEEF-vdW and 30% in r²SCAN+rVV10. Those on a lattice site were off by 0.70 eV (50%) and 0.75 eV (79%), against measurements that we had marked beforehand as weak.", "In random samples, the differences between a case's states and tops moved by a mean 0.01 eV (1% of their mean size) and at most 0.10 eV, in 174 cases, with two more k-points each way in rev-vdW-DF2. Lone atoms' formation energies then moved by a mean 0.01 eV (1% of their mean size) and at most 0.14 eV, in 171 cases. The Bader charges' grid wasn't tested.", "Our DFT code, a second code with its own datasets, differed on the energies between states and tops by a mean 0.02 eV (1% of their mean size) and at most 0.14 eV, in 122 cases, and in r²SCAN+rVV10 by a mean 0.02 eV (1% of their mean size) and at most 0.15 eV, in 122 cases. It didn't repeat the formation energies.", "On lattice sites, a larger slab moved those differences in rev-vdW-DF2 by a mean 0.11 eV (13% of their mean size) and at most 0.53 eV, in 18 cases, and the formation energies by a mean 0.09 eV (5% of their mean size) and at most 0.59 eV, in 20 cases.", "Between the atoms, a larger slab moved those differences in rev-vdW-DF2 by a mean 0.08 eV (4% of their mean size) and at most 0.37 eV, in 9 cases, and the formation energies by a mean 0.05 eV (4% of their mean size) and at most 0.20 eV, in 9 cases.", "With three times the starts, on the same potential, 1 of 119 states and 1 of 15 tops were new or over 0.05 eV lower."], "sites": [{"site_under_the_outermost_atoms_Å": 1.2, "the_guest_lies": "in the site", "formation_energy_eV": {"rev-vdW-DF2": -0.5, "RPBE": -0.5, "BEEF-vdW": -0.52, "r²SCAN+rVV10": -0.54, "range": "0.04 eV, 8% of their mean size", "signs": "agree"}, "energy_over_that_at_5.1_Å_eV": {"rev-vdW-DF2": -0.02, "RPBE": -0.02, "BEEF-vdW": -0.03, "r²SCAN+rVV10": -0.01, "range": "0.02 eV, of values near zero", "signs": "too near zero to tell"}, "in_rev-vdW-DF2": {"move_off_the_site_Å": 0.0, "height_over_the_clean_face's_outermost_atoms_Å": -1.21, "nearest_neighbours_Å": {"Si": [2.52, 2.56, 2.59, 2.6, 2.6, 2.62, 2.63, 2.63, 2.64]}, "bader_charge_e": 0.15, "largest_move_of_a_film_atom_Å": 0.17, "it_and_its_neighbours_Å": "Mo 0.00 0.00 -1.21; Si -0.16 2.21 -0.01; Si 0.00 0.03 -3.77; Si 2.25 -1.09 -0.52; Si 2.27 1.20 -1.62; Si 0.00 -2.25 -2.52; Si -2.29 1.20 -1.62; Si -0.16 -2.33 -0.01; Si 0.00 2.29 -2.52; Si -2.30 -1.09 -0.52"}}, {"site_under_the_outermost_atoms_Å": 3.1, "the_guest_lies": "in the site", "formation_energy_eV": {"rev-vdW-DF2": -0.48, "RPBE": -0.49, "BEEF-vdW": -0.5, "r²SCAN+rVV10": -0.54, "range": "0.06 eV, 12% of their mean size", "signs": "agree"}, "energy_over_that_at_5.1_Å_eV": {"rev-vdW-DF2": -0.01, "RPBE": -0.01, "BEEF-vdW": -0.01, "r²SCAN+rVV10": -0.01, "range": "0.00 eV, of values near zero", "signs": "too near zero to tell"}, "in_rev-vdW-DF2": {"move_off_the_site_Å": 0.01, "height_over_the_clean_face's_outermost_atoms_Å": -3.14, "nearest_neighbours_Å": {"Si": [2.58, 2.61, 2.61, 2.62, 2.62, 2.62, 2.62, 2.63, 2.71, 2.77]}, "bader_charge_e": 0.14, "largest_move_of_a_film_atom_Å": 0.2, "it_and_its_neighbours_Å": "Mo 0.00 0.00 -3.14; Si 0.00 -2.25 -4.41; Si 0.00 2.28 -4.41; Si 0.00 0.00 -5.76; Si -0.03 0.03 -0.53; Si -2.28 1.13 -3.77; Si 2.28 1.13 -3.77; Si -2.27 -1.15 -2.52; Si 2.28 -1.15 -2.52; Si -0.01 -2.24 -1.62; Si 0.00 2.31 -1.62"}}, {"site_under_the_outermost_atoms_Å": 5.1, "the_guest_lies": "in the site", "formation_energy_eV": {"rev-vdW-DF2": -0.47, "RPBE": -0.48, "BEEF-vdW": -0.49, "r²SCAN+rVV10": -0.52, "range": "0.05 eV, 10% of their mean size", "signs": "agree"}, "in_rev-vdW-DF2": {"move_off_the_site_Å": 0.0, "height_over_the_clean_face's_outermost_atoms_Å": -5.11, "nearest_neighbours_Å": {"Si": [2.58, 2.62, 2.62, 2.62, 2.63, 2.63, 2.63, 2.64, 2.64, 2.64]}, "bader_charge_e": 0.15, "largest_move_of_a_film_atom_Å": 0.19, "it_and_its_neighbours_Å": "Mo 0.00 0.00 -5.11; Si 0.00 -0.02 -2.53; Si 0.00 0.00 -7.73; Si -2.28 1.13 -5.76; Si 2.28 1.13 -5.76; Si 0.00 2.26 -3.77; Si 0.00 -2.27 -6.45; Si -2.28 -1.12 -4.41; Si 2.28 -1.12 -4.41; Si 0.00 2.27 -6.45; Si 0.00 -2.27 -3.77"}}], "run_times": ["rev-vdW-DF2 single points on a crystal at several volumes in VASP, 3 runs (1 to 3 atoms): 327 to 403 s each on 16 vCPUs (AMD EPYC, Intel Xeon).", "RPBE single points on a crystal at several volumes in VASP, 3 runs (1 to 3 atoms): 21 to 76 s each on 16 vCPUs (AMD EPYC, Intel Xeon).", "BEEF-vdW single points on a crystal at several volumes in VASP, 3 runs (1 to 3 atoms): 228 to 552 s each on 16 vCPUs (AMD EPYC, Intel Xeon).", "r²SCAN+rVV10 single points on a crystal at several volumes in VASP, 3 runs (1 to 3 atoms): 94 to 250 s each on 16 vCPUs (AMD EPYC).", "a search with the learned potential PET-MAD, 4 runs (68 atoms): 49 to 108 s each on 16 vCPUs (AMD EPYC).", "rev-vdW-DF2 relaxation of a slab in VASP, with the learned potential PET-MAD choosing the steps, 5 runs (68 atoms): 527 to 774 s each on 16 vCPUs (AMD EPYC).", "rev-vdW-DF2 single point on a slab in VASP, with Bader's charges by critic2, 4 runs (68 atoms): 424 to 570 s each on 16 vCPUs (AMD EPYC, Intel Xeon).", "RPBE, BEEF-vdW and r²SCAN+rVV10 single points on a slab in VASP, 4 runs (68 atoms): 2,172 to 3,207 s each on 16 vCPUs (AMD EPYC).", "rev-vdW-DF2 test for spin in VASP, 4 runs (68 atoms): 615 to 1,285 s each on 16 vCPUs (AMD EPYC, Intel Xeon)."]}